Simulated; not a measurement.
{"material": "amorphous Ta₅₈Ge₄₂ oxide", "family": "optical oxide films and glasses", "design": {"base": "Ta", "second": "Ge", "second_percent": 42, "third": null, "third_percent": 0, "fourth": null, "fourth_percent": 0}, "nominal_atomic_percent": {"Ge": 12.77, "O": 69.6, "Ta": 17.63}, "method": "One cell of this glass, which learned potentials quenched from the melt and DFT then relaxed. One cell's values scatter about the glass's. Springs kept the hot anions from pairing. So fast a quench leaves more disorder than a real glass has, and the composition may really crystallise or unmix. VASP then calculated the cells in r²SCAN+rVV10 at one k-point, without spin. A cell counts as relaxed if no force is over 0.15 eV/Å. A learned potential proposes how the ions follow a strain or a field, and directions in which it slides are pinned. That can leave one cell's modulus a fifth too high. The moduli are Voigt's averages, an upper bound. Neighbours are counted within 1.32 times the cation's usual distance to its three nearest anions, and their means are over the cations. The mean bond length averages each kind of bond's median. The formation energy is from the elements' crystals and molecules, whose runs had their own cutoff and k-meshes, with no correction. The electrons' responses are plain r²SCAN's. The spectrum is of independent electrons on a finer mesh, with the empty bands raised by HSE06's shift. Tauc's line is fitted where α is 30,000 to 200,000 per cm, and no gap is given where it ends well below the cells' lowest transitions. The index is at 633 nm, from ε∞ in a finite field, with that spectrum's dispersion.", "check_against_measurements": {"summary": "Against measurements on dense films and bulk glasses of oxides and oxynitrides, this method's mean error, and its root-mean-square error in a change, were: density 1% low and 5% (45 cases); Young's modulus 18% low and 21% (29 cases); index 1% high and 3% (34 cases); dielectric constant κ 3% low and 37% (76 cases); Tauc gap 13% low and 23% (31 cases, and 1 with no value). Over amorphous materials of all sorts, they were 1% high and 2% for 50 bond lengths, and 1% high and 13% for 53 coordination numbers. No formation energy or thermal conductivity was compared.", "properties": {"density": {"bar": "met", "least_change_taken_as_resolved": "12%"}, "Young's modulus": {"bar": "missed, with an error in a change of 21% (23% among films), against a bar of 11% and 64% for predicting no change", "least_change_taken_as_resolved": "26%"}, "refractive index": {"bar": "missed, with an error in a change of 4.1% among films, against a bar of 3.5% and 19% for predicting no change", "least_change_taken_as_resolved": "7%"}, "dielectric constant κ": {"bar": "missed, with an error in a change of 37% (45% among films), against a bar of 15% and 90% for predicting no change", "least_change_taken_as_resolved": "57%"}, "Tauc gap": {"bar": "missed, with an error in a change of 23%, against a bar of 9% and 39% for predicting no change", "least_change_taken_as_resolved": "26%"}, "mean bond length": {"bar": "missed, with an error in a change of 2.7% among films, against a bar of 2% and 22% for predicting no change", "least_change_taken_as_resolved": "4%"}, "mean coordination number": {"bar": "missed, with an error in a change of 13% (15% among films), against a bar of 10% and 69% for predicting no change", "least_change_taken_as_resolved": "17%"}}}, "atoms_in_the_cell": {"Ge": 13, "O": 71, "Ta": 18}, "density_g_per_cm3": 5.849, "youngs_modulus_gpa": 71.477, "mean_coordination": 4.806, "mean_bond_length_angstrom": 1.87, "formation_energy_ev_per_atom": -2.525, "static_dielectric_constant": 12.303, "refractive_index": 1.91, "tauc_gap_ev": 5.021, "bulk_modulus_gpa": 50.817, "shear_modulus_gpa": 28.239, "electronic_dielectric_constant": 3.528, "hse06_gap_between_levels_at_gamma_ev": 5.116, "failures": [], "structure_from_the_learned_potential": {"cubic_cell_side_angstrom": 11.534, "positions_angstrom": {"Ge": [[5.387, 6.961, 9.207], [6.422, 0.827, 2.151], [11.22, 2.427, 5.336], [2.944, 10.54, 2.58], [1.659, 4.084, 3.704], [6.432, 5.244, 4.019], [5.446, 2.327, 4.61], [4.673, 9.769, 10.192], [1.83, 9.835, 11.439], [3.105, 0.48, 5.314], [3.656, 4.793, 7.994], [9.886, 4.864, 6.833], [0.452, 7.664, 9.39]], "O": [[8.174, 4.494, 7.21], [8.753, 11.021, 11.32], [8.088, 5.04, 4.465], [5.71, 3.701, 3.53], [1.659, 8.668, 10.154], [0.528, 10.969, 11.37], [5.414, 5.919, 5.256], [6.554, 2.48, 5.935], [10.399, 8.021, 9.967], [11.244, 3.817, 7.382], [0.097, 3.189, 10.294], [5.846, 0.841, 3.778], [9.534, 11.019, 2.878], [2.287, 11.013, 4.108], [8.634, 8.618, 1.81], [4.774, 8.048, 10.436], [6.247, 8.134, 1.099], [2.238, 3.236, 2.241], [10.445, 8.315, 4.19], [7.602, 1.846, 8.359], [4.249, 5.656, 9.382], [4.524, 9.86, 2.755], [6.17, 10.401, 10.832], [2.96, 5.099, 4.109], [7.958, 1.626, 2.118], [1.848, 0.587, 6.49], [5.362, 1.853, 1.144], [6.838, 10.689, 1.89], [2.218, 3.945, 8.55], [3.419, 10.509, 11.149], [7.797, 10.807, 8.763], [8.659, 8.016, 7.889], [4.224, 7.251, 3.292], [4.427, 11.17, 6.012], [1.292, 3.061, 5.094], [10.745, 1.199, 6.479], [6.812, 4.938, 0.608], [0.806, 0.422, 8.94], [5.275, 7.812, 7.728], [3.127, 5.922, 6.793], [0.187, 4.976, 3.392], [10.38, 6.218, 5.798], [1.604, 7.315, 4.969], [8.004, 8.077, 10.964], [2.028, 1.783, 11.246], [6.626, 6.416, 2.713], [9.007, 10.058, 5.494], [1.929, 9.457, 1.634], [9.232, 6.126, 2.243], [0.471, 7.592, 7.637], [7.353, 1.933, 11.032], [10.092, 5.573, 8.619], [10.017, 1.26, 9.73], [7.033, 6.369, 9.299], [9.636, 3.376, 2.57], [3.729, 2.079, 4.869], [0.897, 6.043, 9.908], [6.724, 9.792, 6.578], [0.457, 9.744, 6.109], [10.773, 1.422, 0.818], [7.127, 8.813, 3.974], [3.201, 0.579, 1.854], [9.983, 3.688, 5.289], [4.881, 3.75, 7.361], [11.005, 1.548, 3.819], [8.987, 5.853, 11.202], [10.243, 10.426, 7.903], [4.216, 3.548, 11.48], [3.982, 8.482, 5.582], [4.38, 10.236, 8.552], [6.295, 3.758, 9.535]], "Ta": [[9.815, 1.361, 2.376], [3.238, 2.251, 1.018], [7.877, 6.655, 1.032], [5.645, 8.353, 2.866], [0.253, 1.166, 10.624], [4.939, 9.518, 6.857], [3.589, 6.639, 5.074], [8.992, 9.396, 3.689], [9.8, 4.88, 3.556], [6.77, 3.334, 7.634], [0.478, 4.427, 9.039], [8.516, 9.764, 7.34], [0.244, 11.345, 7.21], [0.095, 7.888, 5.756], [7.6, 9.718, 0.394], [8.272, 0.762, 9.845], [6.124, 3.417, 11.332], [8.891, 6.841, 9.556]]}}, "structure_relaxed_by_dft": {"cubic_cell_side_angstrom": 11.485, "positions_angstrom": {"Ge": [[5.336, 6.954, 9.17], [6.404, 0.788, 2.156], [11.168, 2.433, 5.418], [2.904, 10.471, 2.571], [1.676, 4.071, 3.724], [6.423, 5.239, 4.014], [5.426, 2.312, 4.582], [4.638, 9.767, 10.174], [1.781, 9.78, 11.391], [3.044, 0.521, 5.272], [3.63, 4.764, 7.94], [9.828, 4.835, 6.777], [0.454, 7.614, 9.319]], "O": [[8.126, 4.483, 7.216], [8.758, 10.985, 11.307], [8.078, 5.11, 4.488], [5.726, 3.688, 3.504], [1.653, 8.657, 10.053], [0.461, 10.895, 11.347], [5.419, 5.936, 5.251], [6.559, 2.44, 5.891], [10.35, 7.971, 9.903], [11.191, 3.759, 7.303], [0.088, 3.163, 10.242], [5.798, 0.801, 3.776], [9.519, 10.988, 2.865], [2.254, 10.929, 4.112], [8.625, 8.573, 1.78], [4.727, 8.038, 10.409], [6.242, 8.091, 1.063], [2.202, 3.23, 2.243], [10.437, 8.259, 4.11], [7.545, 1.783, 8.317], [4.211, 5.634, 9.337], [4.509, 9.83, 2.697], [6.136, 10.406, 10.832], [3.007, 5.058, 4.119], [7.922, 1.633, 2.165], [1.762, 0.663, 6.419], [5.327, 1.812, 1.154], [6.853, 10.593, 1.935], [2.203, 3.889, 8.466], [3.37, 10.487, 11.13], [7.754, 10.668, 8.768], [8.616, 7.932, 7.797], [4.208, 7.234, 3.249], [4.363, 11.201, 6.034], [1.288, 3.067, 5.12], [10.628, 1.196, 6.537], [6.793, 4.912, 0.608], [0.842, 0.383, 8.926], [5.27, 7.835, 7.697], [3.123, 5.947, 6.775], [0.228, 5.006, 3.42], [10.348, 6.171, 5.711], [1.635, 7.298, 4.91], [7.984, 8.039, 10.88], [2.012, 1.758, 11.191], [6.602, 6.391, 2.679], [9.025, 9.994, 5.461], [1.885, 9.379, 1.634], [9.217, 6.111, 2.215], [0.483, 7.501, 7.567], [7.305, 1.88, 10.996], [10.081, 5.538, 8.55], [9.968, 1.244, 9.67], [6.975, 6.337, 9.26], [9.625, 3.403, 2.604], [3.69, 2.105, 4.797], [0.917, 6.002, 9.85], [6.702, 9.839, 6.502], [0.482, 9.696, 6.092], [10.755, 1.457, 0.839], [7.133, 8.736, 3.974], [3.134, 0.573, 1.878], [9.891, 3.661, 5.264], [4.854, 3.725, 7.287], [10.952, 1.537, 3.888], [8.949, 5.797, 11.124], [10.196, 10.345, 7.894], [4.194, 3.532, 11.442], [4.0, 8.507, 5.525], [4.366, 10.256, 8.533], [6.247, 3.707, 9.496]], "Ta": [[9.798, 1.406, 2.411], [3.209, 2.237, 1.028], [7.845, 6.61, 1.02], [5.647, 8.33, 2.841], [0.233, 1.156, 10.597], [4.923, 9.541, 6.826], [3.589, 6.646, 5.041], [8.98, 9.358, 3.646], [9.796, 4.93, 3.583], [6.733, 3.294, 7.601], [0.465, 4.393, 8.976], [8.481, 9.697, 7.289], [0.233, 11.298, 7.21], [0.113, 7.863, 5.694], [7.596, 9.668, 0.385], [8.226, 0.718, 9.808], [6.093, 3.378, 11.305], [8.843, 6.791, 9.49]]}}, "run_times": ["melt and quench on the learned potential PET-MAD-S 1.6 (with VASP's single points, to correct its pressure), 6 runs (102 atoms): 7,364 to 14,751 s each on 4 vCPUs (AMD EPYC, Intel Xeon).", "r²SCAN+rVV10 relaxation in VASP, 6 runs (102 atoms): 1,117 to 2,859 s each on 16 vCPUs (AMD EPYC, Intel Xeon).", "r²SCAN response to a field in VASP, 4 runs (102 atoms): 2,128 to 3,146 s each on 16 vCPUs (AMD EPYC, Intel Xeon).", "r²SCAN+rVV10 force constants in VASP, 4 runs (102 atoms): 1,344 to 2,083 s each on 16 vCPUs (AMD EPYC).", "r²SCAN+rVV10 elastic constants in VASP, 6 runs (102 atoms): 1,736 to 2,415 s each on 16 vCPUs (AMD EPYC, Intel Xeon).", "HSE06 levels in VASP, 4 runs (102 atoms): 250 to 414 s each on 16 vCPUs (AMD EPYC, Intel Xeon).", "r²SCAN optical spectrum in VASP, 4 runs (102 atoms): 761 to 1,845 s each on 16 vCPUs (AMD EPYC, Intel Xeon).", "r²SCAN response to a field in VASP (again, by damped steps, as the Born charges had missed their sum rule) (102 atoms): 4,912 s on 16 vCPUs (AMD EPYC)."]}